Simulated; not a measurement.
{"formula": "SrBiO2(NO3)", "space_group": "Cm", "property": "effective masses", "method": {"name": "r²SCAN without spin–orbit coupling or phonons, as the bare bands' conductivity masses, averaged over each edge's carriers at 300 K", "program": "The DFT code and BoltzTraP2 26.3.1"}, "notes": ["A carrier's mass is the harmonic mean over directions.", "The distance to the next band is the least at one k-point, among the states within 0.1 eV of the edge.", "Coordinates of k are in the reciprocal axes of the conventional cell."], "caution": "Some of these results are doubtful; see the notes after them.", "values": {"electron_mass_mₑ": 3.7, "electron_masses_by_direction_mₑ": {"along b": 2.4, "at 8° from the normal to the ab plane": 3.2, "at 8° from a": 14}, "electron_density_of_states_mass_mₑ": 4.0, "effective_density_of_conduction_states_at_300_K_per_cm3": 2e+20, "conduction_bottom_at": "Γ", "distance_to_the_next_conduction_band_eV": 0.14, "hole_mass_mₑ": 2.3, "hole_masses_by_direction_mₑ": {"at 3° from c": 1.9, "along b": 2.4, "at 3° from the normal to the bc plane": 3.0}, "hole_density_of_states_mass_mₑ": 2.3, "effective_density_of_valence_states_at_300_K_per_cm3": 8.8e+19, "valence_top_at": "zone-boundary point k = (0, 0, 0.5)", "distance_to_the_next_valence_band_eV": 0.43}, "structure": {"cell": {"a": 5.688, "b": 14.468, "c": 5.83, "beta": 90.49}, "sites": [["Sr", "4b", 0, 0.1569, 0], ["Bi", "4b", -0.0013, 0.3187, 0.4971], ["N", "2a", 0.479, 0, 0.0293], ["N", "2a", 0.9817, 0, 0.5257], ["O", "2a", 0.0501, 0, 0.7326], ["O", "2a", 0.2827, 0, 0.1253], ["O", "4b", 0.0749, 0.4246, 0.9819], ["O", "4b", 0.2475, 0.2484, 0.7278], ["O", "4b", 0.2476, 0.2493, 0.2672], ["O", "4b", 0.4475, 0.4249, 0.4265]], "relaxed_in": "r²SCAN", "starting_structure": "a calculated one from the Alexandria database"}, "ground_state": {"method": "r²SCAN", "program": "dft", "energy_above_hull_meV_per_atom": 0, "magnetic_order": "none"}, "notes_on_the_results": {"notes": ["The remaining notes are on the crystal's structure and ground state.", "Learned potentials relaxed some other structures of this formula and put them higher, and DFT didn't calculate them, so one may still be lower.", "Without spin–orbit coupling, a wide gap in r²SCAN of an oxide of Bi is typically within about 10% of the measured edge of absorption."], "on_the_method": {"known_error": "We have no test on bands as narrow as its electrons', whose masses depend strongly on the functional, and whose real carriers often hop as small polarons, while in our tests the holes' masses of nine semiconductors were 13% off HSE06's."}}, "run_times": {"this_property": ["r²SCAN single point with band energies, 5 runs (16 atoms, 36 k-points): from 13 s (bands at 64 k-points) to 31 s (bands at 320 k-points) on 16 vCPUs (AMD EPYC), summing to 1.9 min.", "BoltzTraP2, band interpolation and Boltzmann transport (16 atoms, 3 bands, 447 irreducible k-points): 6 s on 4 vCPUs (AMD EPYC).", "Together these used 30 vCPU-minutes."]}}